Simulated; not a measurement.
{"material": "amorphous Ge₁₈Te₄₇S₃₅", "family": "selector and phase-change alloys", "design": {"base": "Te", "second": "Ge", "second_percent": 18, "third": "S", "third_percent": 35, "fourth": null, "fourth_percent": 0}, "nominal_atomic_percent": {"Ge": 18.0, "S": 35.0, "Te": 47.0}, "method": "One cell of this glass, which learned potentials quenched from the melt and DFT then relaxed. One cell's values scatter about the glass's. The melts were cooled under a load, which was chosen to bring six trial glasses near their measured densities. So fast a quench leaves more disorder than a real glass has, and the composition may really crystallise or unmix. The cells were relaxed in r²SCAN+rVV10 at one k-point, without spin, first by VASP and then more tightly by our DFT code, which moved this cell's atoms by up to 0.91 Å. The density, the neighbours, the spectrum and HSE06's levels are our DFT code's, of the cells as it left them. The moduli, the formation energy and any dielectric constant are VASP's, of the cells as VASP had left them. A cell counts as relaxed if no force is over 0.15 eV/Å. A learned potential proposes how the ions follow a strain or a field, and directions in which it slides are pinned. That can leave one cell's modulus a fifth too high. The moduli are Voigt's averages, an upper bound. Neighbours are counted within 0.4 Å of the sum of their covalent radii but not across four-membered rings, and their means are over the atoms. The mean bond length averages each kind of bond's median. The formation energy is from the elements' crystals and molecules, whose runs had their own cutoff and k-meshes, with no correction. The electrons' responses are plain r²SCAN's. The spectrum is our DFT code's, of independent electrons on a 2×2×2 mesh, with the empty bands raised by HSE06's shift. Tauc's line is fitted where α is 100,000 to 400,000 per cm. The index is at 1550 nm, from that spectrum alone. The index leaves out the defects' absorption, below the Tauc gap or under 0.25 eV in r²SCAN. From that cut up to the foot of the range of Tauc's fit, or to 0.2 eV above the cut if that is higher, ε₂ is capped by a curve of Tauc's form, (1 − cut/E)², which is scaled to meet the spectrum there, so that ε₂ falls to zero with no step. That shape is a choice. The cut, and the share of ε₂ that the cap keeps, are the whole glass's. A nearly gapless cell's index can be a fifth from the others'. In plain r²SCAN this cell's gap is 0.58 eV at Γ, but 0.23 eV on the spectrum's mesh, so a gap at Γ overstates its band gap.", "check_against_measurements": {"summary": "Against measurements on chalcogenide films and glasses, this method's mean error, and its root-mean-square error in a change, were: density 3% low and 4% (32 cases, and 1 with no value); Young's modulus 14% low and 20% (32 cases); index 7% high and 11% (18 cases); dielectric constant κ 4% high and 24% (8 cases, and 2 with no value); Tauc gap 22% low and 29% (27 cases). Over amorphous materials of all sorts, they were 1% high and 2% for 50 bond lengths, and 1% high and 13% for 53 coordination numbers. Between like materials the Tauc gap did no better than predicting no change. There were too few cases to judge dielectric constant κ. No formation energy or thermal conductivity was compared. The check didn't have the cap on the spectrum, or our DFT code's relaxation, spectra and levels, so the errors with those are untested.", "properties": {"density": {"bar": "met", "least_change_taken_as_resolved": "10%"}, "Young's modulus": {"bar": "missed, with an error in a change of 20%, against a bar of 13% and 44% for predicting no change", "least_change_taken_as_resolved": "22%"}, "refractive index": {"bar": "missed, with an error in a change of 11%, against a bar of 3.5% and 22% for predicting no change", "least_change_taken_as_resolved": "13%"}, "mean bond length": {"bar": "missed, with an error in a change of 2.7% among films, against a bar of 2% and 22% for predicting no change", "least_change_taken_as_resolved": "4%"}, "mean coordination number": {"bar": "missed, with an error in a change of 13% (15% among films), against a bar of 10% and 69% for predicting no change", "least_change_taken_as_resolved": "17%"}}, "failed": {"Tauc gap, between like materials": "an error in a change of 29%, against a bar of 9% and 24% for predicting no change"}}, "caution": "Some of these results are doubtful; see the notes after them.", "atoms_in_the_cell": {"Ge": 18, "S": 35, "Te": 47}, "density_g_per_cm3": 4.388, "youngs_modulus_gpa": null, "mean_coordination": 2.4, "mean_bond_length_angstrom": 2.463, "formation_energy_ev_per_atom": -0.081, "refractive_index": 3.202, "tauc_gap_ev": 0.819, "bulk_modulus_gpa": null, "shear_modulus_gpa": null, "hse06_gap_between_levels_at_gamma_ev": 0.769, "failures": ["It gave no response to a field. As VASP had left it, its Born charges missed their sum rule by over 0.1 e an atom, as a stalled run's can, and it is left out."], "structure_from_the_learned_potential": {"cubic_cell_side_angstrom": 14.586, "positions_angstrom": {"Ge": [[2.887, 0.306, 9.788], [2.086, 9.186, 11.899], [1.157, 3.021, 11.124], [8.685, 9.874, 10.092], [14.064, 3.95, 7.163], [3.113, 13.64, 6.618], [3.904, 8.183, 9.025], [1.622, 7.844, 6.535], [1.742, 2.056, 7.112], [8.607, 1.131, 9.383], [11.924, 6.011, 7.316], [13.379, 9.629, 10.998], [13.582, 8.394, 5.316], [3.97, 10.283, 6.328], [12.797, 7.086, 13.374], [6.781, 9.471, 7.954], [6.029, 14.478, 8.728], [10.766, 7.255, 10.351]], "S": [[2.415, 6.698, 8.255], [10.127, 5.943, 8.641], [5.82, 7.473, 8.141], [8.556, 1.291, 11.618], [2.119, 11.37, 11.794], [5.32, 13.643, 6.811], [0.521, 8.31, 10.583], [6.174, 10.429, 6.045], [8.993, 9.449, 7.906], [8.043, 13.575, 8.987], [6.676, 2.016, 8.598], [3.355, 10.288, 8.459], [11.927, 8.917, 9.434], [11.562, 7.82, 6.046], [8.884, 7.96, 11.306], [4.792, 13.972, 10.492], [11.716, 3.243, 2.604], [1.597, 0.725, 11.479], [5.296, 6.331, 14.277], [13.775, 5.696, 8.531], [3.974, 8.127, 11.232], [3.306, 8.486, 5.233], [14.303, 1.907, 8.066], [6.537, 10.5, 9.933], [0.163, 9.527, 6.867], [1.858, 13.437, 8.424], [3.38, 2.169, 8.614], [12.641, 9.302, 13.084], [0.37, 6.651, 5.133], [11.775, 6.795, 0.753], [12.167, 4.2, 5.996], [2.881, 11.904, 5.252], [2.313, 0.735, 5.414], [1.428, 3.987, 6.078], [11.883, 5.878, 11.703]], "Te": [[10.49, 3.264, 0.427], [5.625, 12.049, 1.635], [8.186, 2.246, 2.568], [8.028, 11.841, 13.213], [13.615, 13.156, 13.922], [5.327, 3.607, 5.149], [3.083, 4.324, 12.592], [10.534, 2.378, 8.279], [5.321, 2.844, 11.902], [14.032, 2.935, 13.255], [8.956, 14.037, 1.74], [4.145, 14.373, 2.23], [3.43, 3.232, 1.905], [12.838, 14.054, 1.891], [0.766, 10.637, 2.104], [10.685, 11.087, 4.129], [13.916, 12.147, 10.466], [13.91, 4.132, 2.29], [2.037, 8.391, 14.374], [9.503, 5.859, 0.552], [7.025, 4.947, 11.221], [6.656, 2.115, 14.375], [2.413, 13.9, 0.052], [12.327, 1.771, 11.461], [11.285, 14.406, 13.167], [9.453, 3.535, 11.715], [8.511, 12.953, 4.243], [5.08, 9.003, 2.472], [0.952, 1.82, 2.136], [0.328, 13.054, 3.415], [12.336, 0.427, 5.124], [6.384, 1.121, 4.392], [6.414, 4.632, 1.145], [5.56, 6.406, 3.608], [9.873, 11.356, 0.641], [13.179, 12.575, 6.255], [13.115, 9.245, 2.891], [7.575, 4.595, 6.4], [10.059, 11.69, 11.296], [6.411, 8.408, 0.117], [11.822, 12.793, 8.758], [9.828, 0.742, 6.06], [3.844, 11.583, 13.915], [9.053, 9.454, 2.541], [2.713, 5.751, 2.632], [8.394, 6.355, 4.424], [0.619, 6.094, 13.816]]}}, "structure_relaxed_by_dft": {"cubic_cell_side_angstrom": 14.719, "positions_angstrom": {"Ge": [[3.046, 0.196, 9.891], [2.138, 9.375, 12.052], [1.383, 2.89, 11.277], [8.867, 10.218, 10.264], [14.302, 4.13, 7.384], [3.037, 13.722, 6.736], [4.025, 8.329, 9.158], [1.863, 7.924, 6.57], [1.705, 2.04, 7.325], [8.694, 1.128, 9.245], [12.182, 6.223, 7.408], [13.576, 9.847, 11.09], [13.963, 8.425, 5.298], [4.082, 10.435, 6.47], [12.831, 7.255, 13.411], [6.915, 9.716, 8.164], [6.129, 14.592, 8.617], [10.948, 7.523, 10.382]], "S": [[2.574, 6.816, 8.356], [10.322, 6.209, 8.652], [5.986, 7.684, 8.309], [8.71, 1.216, 11.488], [2.127, 11.566, 12.105], [5.24, 13.98, 6.689], [0.607, 8.567, 10.639], [6.275, 10.74, 6.294], [9.132, 9.768, 8.058], [8.181, 13.72, 8.699], [6.734, 2.006, 8.553], [3.424, 10.41, 8.593], [12.147, 9.176, 9.482], [11.922, 8.005, 6.093], [9.103, 8.234, 11.381], [5.011, 14.029, 10.453], [11.737, 3.454, 2.566], [1.866, 0.631, 11.674], [5.572, 6.266, 14.066], [14.017, 5.937, 8.659], [4.017, 8.265, 11.365], [3.621, 8.574, 5.367], [14.467, 2.139, 8.44], [6.666, 10.694, 10.156], [0.403, 9.609, 6.811], [1.913, 13.459, 8.626], [3.444, 2.069, 8.701], [12.722, 9.461, 13.119], [0.629, 6.667, 5.203], [11.769, 6.995, 0.605], [12.461, 4.382, 6.136], [2.879, 11.973, 5.376], [1.985, 0.627, 5.632], [1.517, 3.984, 6.279], [11.99, 6.062, 11.696]], "Te": [[10.717, 3.382, 0.321], [4.988, 12.872, 2.093], [8.232, 1.959, 2.226], [7.878, 11.844, 13.336], [13.083, 12.703, 14.653], [5.522, 3.794, 4.992], [3.274, 4.379, 12.804], [10.564, 2.53, 8.224], [5.456, 3.02, 11.659], [14.284, 2.899, 13.277], [8.673, 13.326, 1.462], [3.639, 0.506, 2.21], [3.073, 3.833, 0.932], [12.369, 13.411, 2.516], [0.746, 10.644, 1.981], [10.455, 10.716, 3.816], [14.065, 12.4, 10.84], [14.049, 3.995, 2.227], [2.04, 8.364, 14.457], [9.539, 5.896, 0.336], [7.337, 4.901, 11.003], [6.81, 2.037, 14.484], [1.616, 14.565, 0.424], [12.546, 1.364, 11.786], [11.282, 14.652, 13.813], [9.678, 3.404, 11.698], [8.795, 12.897, 4.266], [5.251, 9.216, 1.696], [0.306, 1.43, 2.518], [0.094, 12.743, 3.685], [12.749, 0.295, 5.59], [6.396, 1.279, 4.229], [6.666, 4.652, 0.894], [5.669, 6.87, 3.104], [9.314, 10.692, 0.886], [12.948, 12.479, 6.692], [13.383, 9.011, 2.839], [7.64, 4.821, 6.388], [10.049, 12.078, 11.652], [6.769, 8.336, 14.273], [11.892, 13.028, 9.199], [10.158, 1.096, 5.873], [3.425, 12.098, 14.499], [8.75, 8.262, 3.544], [3.014, 5.988, 2.56], [9.374, 5.729, 4.479], [0.497, 6.204, 13.743]]}}, "structure_as_vasp_had_left_it": {"cubic_cell_side_angstrom": 14.672, "positions_angstrom": {"Ge": [[3.004, 0.264, 9.858], [2.136, 9.37, 12.063], [1.256, 3.036, 11.046], [8.817, 10.152, 10.202], [14.222, 4.042, 7.315], [3.082, 13.692, 6.685], [3.971, 8.304, 9.143], [1.749, 7.898, 6.601], [1.763, 2.056, 7.226], [8.72, 1.087, 9.256], [12.09, 6.133, 7.461], [13.475, 9.82, 11.112], [13.767, 8.416, 5.386], [4.021, 10.372, 6.41], [12.841, 7.168, 13.446], [6.868, 9.624, 8.082], [6.124, 14.529, 8.676], [10.863, 7.454, 10.435]], "S": [[2.49, 6.793, 8.38], [10.243, 6.093, 8.726], [5.905, 7.605, 8.272], [8.69, 1.233, 11.497], [2.158, 11.58, 12.066], [5.297, 13.77, 6.77], [0.596, 8.582, 10.653], [6.221, 10.582, 6.17], [9.086, 9.648, 8.0], [8.158, 13.62, 8.805], [6.775, 1.977, 8.525], [3.376, 10.385, 8.538], [12.069, 9.085, 9.509], [11.743, 7.944, 6.185], [8.998, 8.185, 11.387], [4.949, 14.024, 10.495], [11.581, 3.235, 2.574], [1.77, 0.764, 11.572], [5.324, 6.226, 14.256], [13.921, 5.771, 8.703], [4.028, 8.314, 11.36], [3.464, 8.52, 5.321], [14.426, 1.989, 8.234], [6.616, 10.663, 10.049], [0.295, 9.603, 6.867], [1.889, 13.493, 8.543], [3.468, 2.126, 8.656], [12.682, 9.393, 13.174], [0.46, 6.652, 5.27], [11.721, 6.862, 0.697], [12.358, 4.349, 6.097], [2.882, 11.952, 5.304], [2.204, 0.704, 5.512], [1.503, 4.018, 6.223], [11.94, 5.999, 11.737]], "Te": [[10.563, 3.23, 0.28], [5.486, 12.514, 1.869], [8.151, 1.981, 2.311], [7.785, 12.122, 13.063], [13.081, 12.815, 14.562], [5.557, 3.671, 5.323], [3.247, 4.57, 12.27], [10.587, 2.472, 8.222], [5.419, 2.949, 11.71], [14.209, 2.996, 13.206], [8.646, 13.647, 1.433], [4.014, 0.11, 2.17], [2.776, 3.41, 1.347], [12.699, 14.175, 2.335], [0.581, 10.72, 2.035], [10.774, 10.991, 3.686], [13.849, 12.391, 10.706], [13.777, 4.057, 2.262], [2.012, 8.41, 14.486], [9.497, 5.8, 0.387], [7.27, 4.932, 11.088], [6.577, 1.978, 14.183], [2.191, 14.102, 0.17], [12.487, 1.505, 11.643], [11.215, 14.572, 13.583], [9.666, 3.424, 11.666], [8.868, 12.995, 4.149], [5.702, 8.833, 2.383], [0.711, 1.721, 2.352], [0.227, 12.971, 3.575], [12.727, 0.497, 5.425], [6.462, 1.198, 4.422], [6.459, 4.434, 0.914], [5.522, 6.233, 3.46], [8.94, 10.898, 0.651], [13.303, 12.631, 6.469], [13.229, 9.027, 2.899], [7.859, 4.793, 6.361], [10.094, 12.012, 11.543], [6.66, 8.211, 14.513], [11.84, 12.869, 8.869], [10.081, 0.92, 5.912], [3.816, 11.895, 14.124], [8.609, 8.806, 3.639], [2.812, 5.739, 2.841], [8.903, 6.051, 4.054], [0.596, 6.14, 13.711]]}}, "notes_on_the_results": {"known_limit": "A later test found that the cells of amorphous Ge₁₈Te₄₇S₃₅ have partly unmixed. On average, Te is 78% of the atoms in a cell's richer half and 23% in the other, where a random mix would give about 55% and 39%. The means over the cells may therefore depend on their size, and needn't be a uniform film's.", "why_null": "Values of youngs_modulus_gpa, bulk_modulus_gpa and shear_modulus_gpa that aren't known to be sound are left out."}, "run_times": ["melt and quench on a learned NEP in LAMMPS, and an anneal on PET-MAD-S 1.6, 6 runs (100 atoms): 788 to 1,086 s each on 4 vCPUs (AMD EPYC, Intel Xeon).", "r²SCAN+rVV10 relaxation in our DFT code, 6 runs (100 atoms): 180 to 830 s each on 8 vCPUs (Intel Xeon).", "r²SCAN optical spectrum and HSE06 levels in our DFT code, 6 runs (100 atoms): 105 to 243 s each on 16 vCPUs (AMD EPYC, Intel Xeon)."]}